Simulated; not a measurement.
{"formula": "SrYBS4", "space_group": "P2_1/m", "property": "surface energy and band edges", "of": {"face": "(0 0 1)", "termination": "Sr, with S at 0.61 Å beneath it as cut"}, "method": {"name": "r²SCAN on a slab, with HSE06 for the band edges that are marked so", "program": "dft", "known_error": "In our tests on ten faces, ionisation energies were on average 0.4 eV off in HSE06 and 0.8 in r²SCAN, and up to 1.1 and 1.7 too low (MgO), and seven faces' affinities 0.3 and 0.4 eV off on average, and up to 0.9 and 1.2; the surface energy is untested."}, "notes": ["The cut breaks 15.5 Sr–S (2.99 to 3.13 Å) bonds per nm², for the two new faces together.", "The slab is bare and stoichiometric. A learned potential (PET-OMat) chose its cut and starting positions, from which r²SCAN relaxed it, with its middle held. A reconstruction may have been missed.", "The remaining notes are on the crystal's structure and ground state.", "The gap in r²SCAN is typically 20 to 30% too narrow, by our tests."], "structure": {"cell": {"a": 6.156, "b": 6.296, "c": 7.953, "beta": 107.51}, "sites": [["Sr", "2e", 0.2202, 0.25, 0.429], ["Y", "2e", 0.2707, 0.25, 0.947], ["B", "2e", 0.717, 0.25, 0.8107], ["S", "2e", 0.8935, 0.25, 0.0597], ["S", "2e", 0.906, 0.25, 0.651], ["S", "4f", 0.4839, 0.509, 0.2355]], "relaxed_in": "r²SCAN", "starting_structure": "a calculated one from the Alexandria database", "slab": {"atoms": 42, "thickness_A": 22.8, "surface_cell": {"a": 6.16, "b": 6.3, "gamma": 90.0}}}, "values": {"surface_energy_J_per_m2": 0.52, "ionisation_energy_eV": 3.32, "electron_affinity_eV": 1.22, "ionisation_energy_hse06_eV": 3.67, "electron_affinity_hse06_eV": 1.03, "gap_at_face_eV": 2.1, "tensile_surface_stress_averaged_over_directions_N_per_m": 0.5, "outer_atoms_move_out_from_slab_middle_A": {"Sr": -0.34}}, "ground_state": {"method": "r²SCAN", "program": "dft", "energy_above_hull_meV_per_atom": 35, "magnetic_order": "none"}, "run_times": {"this_property": ["The learned potential PET-OMat, first guess at the structure, which DFT may not use (14 atoms): 7 s on 4 vCPUs (AMD EPYC).", "The learned potential PET-OMat, screening and relaxations of candidate slabs, 3 runs (at most 128 atoms): from 42 s (1 face) to 6.5 min (14 faces) on 16 vCPUs, summing to 8.1 min.", "r²SCAN relaxation in a fixed cell, 6 runs (cell with vacuum): from 12 s (28 atoms, 9 k-points, 5 steps) to 45 s (70 atoms, 6 k-points, 6 steps) on 16 vCPUs (AMD EPYC), summing to 2.5 min.", "r²SCAN single point, 7 runs (cell with vacuum): from 9 s (28 atoms, 12 k-points) to 31 s (70 atoms, 9 k-points) on 16 vCPUs, summing to 1.9 min.", "r²SCAN single point, 5 runs: from 8 s (14 atoms, 48 k-points) to 19 s (28 atoms, 4 k-points, cell with vacuum) on 4 vCPUs, summing to 71 s.", "r²SCAN single point with band energies, 3 runs (cell with vacuum): from 33 s (42 atoms, 12 k-points, bands at 20 k-points) to 66 s (70 atoms, 9 k-points, bands at 20 k-points) on 16 vCPUs (AMD EPYC), summing to 2.3 min.", "r²SCAN single point with band energies, 2 runs (14 atoms, bands at 1 k-point): 7 s (30 k-points) and 7 s (24 k-points) on 4 vCPUs (AMD EPYC).", "HSE06 single point with band energies (14 atoms, 30 k-points, bands at 2 k-points): 10 s on 16 vCPUs (AMD EPYC).", "HSE06 single point, 3 runs (4 k-points, cell with vacuum): from 18 s (28 atoms) to 64 s (42 atoms) on 16 vCPUs, summing to 2.0 min.", "Together these used 4.6 vCPU-hours.", "These runs were for 3 cuts of its faces together."]}}